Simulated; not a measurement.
{"material": "amorphous Si₆₅La₃₅ oxynitride with 43% N", "nominal_atomic_percent": {"La": 13.99, "N": 25.81, "O": 34.22, "Si": 25.98}, "how_its_cells_were_made": "The learned potential PET-MAD-S 1.6 cooled 6 melts of about 100 atoms (starting temperature 3800 to 4400 K) at 84 to 96 K/ps, with its pressure corrected to DFT's, to 45% of their starting temperature, and then to 300 K in a few ps. VASP, in r²SCAN+rVV10 without spin, then relaxed each glass's atoms and volume at 0 K. Springs kept the hot anions from pairing. So fast a quench leaves more disorder than a real glass has, and the composition may really crystallise or unmix.", "cell": "Number 3 of 6. One cell's values scatter about the glass's.", "atoms_in_the_cell": {"La": 14, "N": 26, "O": 34, "Si": 26}, "structure": {"method": "A learned potential's quench, last relaxed in r²SCAN+rVV10 by our DFT code.", "cubic_cell_side_angstrom": 11.172, "positions_angstrom": {"La": [[7.6, 9.87, 9.34], [3.47, 6.35, 5.18], [7.86, 0.94, 5.33], [4.06, 8.74, 8.94], [4.85, 10.42, 4.47], [4.82, 1.31, 7.7], [4.61, 1.12, 0.03], [0.57, 1.88, 6.91], [7.96, 7.25, 0.78], [9.04, 1.14, 1.61], [4.48, 6.53, 1.27], [6.42, 5.71, 8.84], [0.86, 3.23, 1.7], [0.79, 6.85, 1.07]], "N": [[5.08, 10.64, 1.73], [2.55, 2.67, 10.94], [1.75, 8.85, 9.89], [11.02, 7.38, 8.27], [10.46, 10.05, 8.64], [6.94, 9.79, 5.67], [2.42, 5.32, 0.81], [0.19, 1.13, 2.29], [7.62, 7.4, 5.26], [0.58, 9.44, 2.81], [6.82, 2.24, 10.87], [2.54, 9.84, 4.72], [10.77, 8.89, 5.81], [8.76, 3.45, 9.15], [0.34, 3.55, 5.1], [8.09, 5.28, 7.08], [9.33, 5.12, 4.56], [10.21, 5.56, 10.6], [9.07, 9.86, 3.83], [2.82, 0.24, 9.75], [4.92, 4.34, 11.11], [0.44, 6.26, 5.61], [8.92, 0.69, 10.14], [2.39, 10.56, 1.13], [0.19, 10.74, 11.16], [0.32, 1.59, 9.26]], "O": [[9.18, 2.39, 3.82], [0.15, 5.3, 2.76], [6.3, 8.09, 7.83], [9.83, 3.19, 0.63], [5.52, 10.61, 9.48], [6.69, 8.93, 3.06], [9.18, 2.95, 6.32], [10.82, 4.42, 7.57], [6.42, 3.59, 2.14], [10.22, 7.46, 3.52], [9.91, 0.33, 6.44], [3.75, 10.24, 7.03], [4.78, 3.78, 7.85], [2.56, 2.27, 8.1], [2.26, 4.65, 6.77], [7.17, 0.37, 2.89], [4.56, 5.18, 3.4], [4.15, 6.23, 7.64], [6.7, 6.13, 2.34], [7.21, 1.34, 8.17], [3.99, 8.62, 0.16], [6.76, 4.77, 4.7], [2.8, 4.88, 9.39], [3.51, 8.68, 2.65], [7.7, 4.75, 0.04], [10.4, 8.1, 10.57], [5.48, 1.14, 5.57], [1.98, 8.19, 6.85], [1.88, 7.24, 3.65], [8.36, 7.2, 9.41], [1.16, 10.71, 6.9], [7.61, 9.81, 0.74], [6.1, 7.15, 10.76], [4.94, 8.02, 5.52]], "Si": [[1.84, 10.38, 10.65], [10.71, 6.01, 4.08], [0.66, 4.73, 6.29], [2.06, 8.83, 3.5], [6.15, 4.86, 3.19], [0.75, 10.87, 1.7], [9.92, 6.82, 9.51], [6.7, 10.25, 2.02], [7.96, 5.71, 5.43], [6.4, 8.26, 6.23], [7.9, 1.93, 9.54], [9.14, 4.08, 7.57], [6.41, 3.71, 0.46], [0.39, 7.6, 6.66], [10.48, 9.03, 4.0], [3.19, 4.26, 10.87], [3.5, 4.75, 7.95], [7.78, 8.95, 4.39], [2.0, 1.75, 9.57], [9.82, 3.48, 4.8], [10.53, 0.33, 9.82], [9.24, 4.19, 10.68], [10.71, 10.22, 6.92], [2.37, 9.75, 6.34], [3.79, 9.65, 1.36], [0.18, 8.75, 9.36]]}}, "density": {"method": "The volume that VASP's r²SCAN+rVV10 gave after the learned potential's quench.", "known_error": "It was 4% from the measured density (root mean square) in 45 oxide glasses and dense films.", "g_per_cm3": 4.27}, "thermal_conductivity": {"method": "Calculated by the harmonic theory of Allen and Feldman, in r²SCAN+rVV10 without spin, by our plane-wave PAW DFT code. That relaxed the cell's atoms again at its volume, to 0.003 eV/Å, and found its force constants by perturbation theory, at 500 eV and Γ. They were interpolated to 4×4×4 wavevectors, with the long-ranged forces of the Born charges. A mode's diffusivity sums its couplings to the others by the heat flux, and we gave that sum's delta function a Gaussian's standard deviation of 1.4 meV, which is four spacings of the lower half of the modes. The modes have Bose–Einstein statistics, and the structure is frozen at every temperature. Anharmonicity, the long free paths of sound waves, any electrons' heat and a film's interfaces are left out.", "known_error": "It usually reads low, and it failed its check on films. For about 55 bulk oxide glasses at room temperature, it gave a median 0.8 of the measured value, and 0.65 to 1.1 for eight in ten. About a quarter of those were measured as diffusivities, which we multiplied by our own heat capacities. For 19 oxide and nitride films the median was 0.8 too, but that range was 0.5 to 1.6, and it predicted the changes between one laboratory's films no better than assuming none. In–Zn and In–Ga–Zn oxides read 0.45 to 0.75, and no oxide of Hf or Zr could be checked. Other temperatures are nearly unchecked, and the cold values can be much lower still, as Si₃N₄'s was at 100 K.", "at_300_k_w_per_m_k": 0.693, "along_x_y_and_z_at_300_k_w_per_m_k": [0.754, 0.649, 0.677], "by_temperature_w_per_m_k": {"100 K": 0.321, "150 K": 0.459, "200 K": 0.561, "250 K": 0.637, "300 K": 0.693, "400 K": 0.769, "500 K": 0.815, "600 K": 0.844}}, "dielectric_response": {"method": "Perturbation theory in r²SCAN+rVV10 by our DFT code, on a shifted 2×2×2 mesh, with the ions' part from the harmonic modes at Γ. One soft mode can dominate that part in a cell.", "known_error": "These weren't themselves checked against measurements. In 356 oxide cells both constants were a median 2% above those of a method in VASP, whose static constant erred by about 25% against measured oxides. That one was 1.6 to 1.8 times too high for five of nine films with much La or Zr, and only 0.4 to 0.6 of the four highest measured constants, those of Nb₂O₅, SrTa₂O₆, LaLuO₃ and a bismuth borate.", "electronic_dielectric_constant": 3.75, "static_dielectric_constant": 13.7, "mean_born_charges_e": {"La": 4.0, "N": -2.5, "O": -2.15, "Si": 3.16}}, "run_times": ["r²SCAN+rVV10 relaxation, perturbation theory with a field and Allen–Feldman sums in our DFT code (100 atoms): 479 s on 16 vCPUs (AMD EPYC)."]}